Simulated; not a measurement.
{"formula": "CaPbMnBr6", "space_group": "P-31c", "property": "band gap", "method": {"name": "HSE06, without phonons or spin–orbit coupling, but for the values that name the coupling", "program": "dft", "known_error": "In our tests on 44 magnetic insulators of 3d metals, HSE06 missed the measured gap, mostly an edge of absorption, by 0.7 eV on average, and was usually too wide."}, "notes": ["HSE06's band edges were sought on its k-mesh, at points where the ground state's bands lie at or near their edges, and where its own levels pointed to a narrower gap. So a place that symmetry doesn't fix is usually taken from those bands, and is only rough.", "Excitations within a partly filled d shell can absorb light far below this gap.", "That is with the moments along c, and is only an estimate, since a magnet's band edges may be other states in the two methods.", "Coordinates of k are in the reciprocal axes of the conventional cell.", "The remaining notes are on the crystal's structure and ground state.", "r²SCAN+U+rVV10 can choose the wrong magnetic order, or give one to a crystal that really has none."], "values": {"band_gap_eV": 4.08, "gap_type": "indirect, but nearly direct", "valence_top_at": "near k = (0.33, 0.33, 0.32)", "conduction_bottom_at": "H", "least_direct_gap_eV": 4.09, "least_direct_gap_at": "H", "band_gap_with_spin_orbit_eV": 3.25, "sizes_of_the_largest_moments_within_atomic_spheres_μB": {"Mn": 4.56}}, "structure": {"cell": {"a": 7.121, "c": 12.899}, "sites": [["Ca", "2c", "1/3", "2/3", 0.25], ["Pb", "2b", 0, 0, 0], ["Mn", "2d", "2/3", "1/3", 0.25], ["Br", "12i", 0.0193, 0.3645, 0.6288]], "relaxed_in": "r²SCAN+U+rVV10 (U = 1.7 eV on Mn)", "starting_structure": "a calculated one from the Alexandria database"}, "ground_state": {"method": "r²SCAN+U+rVV10", "program": "dft", "energy_above_hull_meV_per_atom": 31, "band_gap_eV": 3.54, "band_gap_with_spin_orbit_eV": 2.71, "magnetic_order": "antiferromagnetic"}, "notes_on_the_results": {"notes": ["At their nearest, the two edges' k-points lie 0.09 Å⁻¹ apart.", "The gap with spin–orbit coupling is HSE06's, less the 0.83 eV that the coupling takes from the gap in r²SCAN+U+rVV10 on this structure.", "The remaining notes are on the crystal's structure and ground state.", "The spins lie 7.1 Å or more apart and hardly couple, so they would be paramagnetic at all but the lowest temperatures."]}, "run_times": {"this_property": ["HSE06 single point with band energies (18 atoms, 12 k-points, bands at 4 k-points, spin-polarised): 99 s on 16 vCPUs (Intel Xeon)."]}}